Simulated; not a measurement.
{"formula": "CsFePuS3", "space_group": "P2_1/m", "property": "orbital make-up of the electronic states", "method": {"name": "r²SCAN+rVV10, with Löwdin's projections of the states", "program": "our DFT code", "known_error": "In our tests on 61 crystals, our DFT code and VASP agreed within 0.05 eV on a centre and 1 point on a share nine times in ten, but another choice of orbitals often changes a share by 10 to 60% of itself, and typically moves a centre by 0.1 eV, or by 0.3 for an early metal's d and 0.7 for a metal's p."}, "notes": ["Our DFT code projects the states on free atoms' orbitals, made orthogonal by Löwdin's method, and our own script averages over energy, so counts and shares are approximate.", "A shell's centre is the mean energy of the middle 80% of its filled states, over all its element's atoms, and its marks are the means around their 10% and 90% points. Its count includes its share of the bonds, so a formally empty shell has one too.", "Energies are from the Fermi level, and states are counted down to −12 eV, or −17 for Cs 5p, Pu 6d and S 3p. A shell may have gaps between its marks, so its centre is a mean and needn't be a level. Weight in a distant band can pull a mark far out, and the centre too.", "In reality the 5f states of Pu are much changed by spin–orbit coupling and by correlation, which are left out, so their figures are only a rough guide.", "Densities of states are of both spins, and are converged to about 5%, except beside narrow peaks and in dips. Those at the Fermi level are averaged over about 0.1 eV, so beside a steep edge they take in its tail.", "The empty d shell of Cs isn't projected on, though those of Ca, Sr and Ba are. So the other atoms' figures take in part of that weight, and can read up to about a fifth higher than they would beside one of those three.", "The rest of the states lies in shells that aren't named, such as most elements' outer s, or in no orbital, as between the atoms. Most metals' empty p shells aren't projected on, so their neighbours' counts and shares take in part of that weight.", "The d shell of Pu is wide enough to take in part of the neighbours' states, so its weight in the filled states and at the Fermi level can be too high.", "These states are calculated without spin–orbit coupling, which would split Cs 5p.", "The remaining notes are on the crystal's structure and ground state.", "A partly filled 5f shell has several states in r²SCAN, and a calculation can end in one that is up to 0.1 eV per atom above the lowest, with another gap and another ranking of the magnetic orders.", "r²SCAN puts the filled 5f levels of plutonium too high and the empty ones too low, which can close a gap, and then makes its magnetic order unreliable.", "r²SCAN+rVV10 can give a metal moments that are too large, or that the real one lacks, and can choose the wrong order.", "r²SCAN puts the magnetic metals Cr, Fe and Co too low in energy beside many of their compounds, so this crystal's energy above the hull may be too high."], "caution": "The crystal's structure or ground state is in some doubt; see the notes after the results.", "structure": {"cell": {"a": 9.479, "b": 4, "c": 9.612, "beta": 110.6}, "sites": [["Cs", "2e", 0.2067, 0.25, 0.2347], ["Fe", "2e", 0.0712, 0.25, 0.5898], ["Pu", "2e", 0.6679, 0.25, 0.1555], ["S", "2e", 0.127, 0.25, 0.8416], ["S", "2e", 0.5326, 0.25, 0.8495], ["S", "2e", 0.8126, 0.25, 0.4659]], "relaxed_in": "r²SCAN+rVV10", "starting_structure": "a calculated one from the Alexandria database"}, "values": {"filled_shells": {"Cs 5p": {"electrons_per_atom": 6.0, "centre_eV": -9.12, "lower_mark_eV": -9.5, "upper_mark_eV": -8.8}, "Fe 3d": {"electrons_per_atom": 6.4, "centre_eV": -3.53, "lower_mark_eV": -5.4, "upper_mark_eV": -1.0}, "Pu 6d": {"electrons_per_atom": 2.1, "centre_eV": null, "lower_mark_eV": null, "upper_mark_eV": -2.2}, "Pu 5f": {"electrons_per_atom": 5.3, "centre_eV": -0.98, "lower_mark_eV": -2.4, "upper_mark_eV": -0.3}, "S 3p": {"electrons_per_atom": 4.7, "centre_eV": -3.34, "lower_mark_eV": -5.1, "upper_mark_eV": -1.8}}, "states_at_the_fermi_level_per_eV_per_atom": 0.12, "mean_states_per_eV_per_atom_in_ranges_from_the_fermi_level": {"−1.5 to 0 eV": 0.76, "−0.3 to 0 eV": null, "0 to 0.3 eV": 0.26, "0 to 1.5 eV": 0.52}, "shares_at_the_fermi_level_percent": {"Fe 3d": 64, "Pu 5f": 15, "S 3p": 9, "Pu 6d": 6, "the rest": 6}, "states_at_the_fermi_level_per_eV_per_atom_of_its_element": {"Fe 3d": 0.47, "Pu 6d": 0.041, "Pu 5f": 0.11, "S 3p": 0.022}}, "ground_state": {"method": "r²SCAN+rVV10", "program": "our DFT code", "energy_above_hull_meV_per_atom": 34, "magnetic_order": "ferrimagnetic", "kind_of_order_is_decided_in_this_method": false}, "notes_on_the_results": {"notes": ["Part of Pu 6d lies far down, among the s bands, which pull its lower mark down to −13.1 eV, and can pull its centre too, which comes out at −5.30 eV, so neither is given as a value.", "No mean is given from −0.3 to 0 eV, since so many states lie near the range's far end that the table's steps of 0.05 eV, with a slight error in the Fermi level, could change it by over a tenth.", "Within 1.5 eV of the Fermi level the density of states, per eV and atom and averaged over about 0.1 eV, is highest (1.29) at −1.40 eV. It stays above half of that from −1.58 to −0.88 eV, which reaches beyond those 1.5 eV. Within 1.5 eV of the Fermi level it is lowest (0.12) at the Fermi level.", "The remaining notes are on the crystal's structure and ground state.", "The ground state's moments on plutonium are the spins alone, without the orbital moments that spin–orbit coupling brings. The real moments on plutonium, and their order, may be quite different, or they may vanish.", "The magnetic order is undecided, since the lowest states are too close to rank with confidence.", "The ground state's bands, in r²SCAN+rVV10, touch or overlap only slightly, and that functional can close a real gap.", "Spin–orbit coupling takes the ground state's density of states at the Fermi level from 0.12 to 0.16 per eV per atom."]}, "run_times": {"this_property": ["Our DFT code, r²SCAN+rVV10 single point with density of states (12 atoms, 240 k-points, 1,152-point k-mesh for the density of states, spin-polarised): 3.5 min on 16 vCPUs (Intel Xeon)."]}}